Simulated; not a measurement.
{"formula": "SrNiRhSb2", "space_group": "P4/nmm", "property": "magnetic ground state among collinear orders", "method": {"name": "r²SCAN", "program": "dft", "known_error": "On metals with no moment on V to Ni or in an f shell in our tests, it told rightly whether a magnet has a net moment or is an antiferromagnet in 4 of 7, gave moments to 7 of 18 that have no magnetic order, and made weak magnets' moments several times too large. Its competing phases and elements may have used any of our builds. Put on one zero, their energies agreed within 0.13 meV per atom in nine of ten, but about one magnetic run in fifty ended in another state."}, "notes": ["The moments are spins alone, and a site's is that within a sphere whose radius is about 0.4 of its atom's shortest bond.", "The values with spin–orbit coupling rest on a further run, with no atom moved and the spins started along c. All the others leave it out.", "The polarisation is averaged over about 0.1 eV.", "The magnetic orders were compared without spin–orbit coupling, which is strong on Rh, and can change which is lowest."], "caution": "Some of these results are doubtful; see the notes after them.", "values": {"magnetic_order": "ferromagnetic", "kind_of_order_is_decided_in_this_method": false, "net_moment_μB_per_formula_unit": 0.36, "magnetisation_T": 0.039, "site_moments_μB": {"Rh": 0.32}, "spin_polarisation_at_fermi_level_percent": 6, "with_spin_orbit": {"sizes_of_spin_moments_μB": {"Rh": 0.35}, "net_spin_moment_μB_per_formula_unit": 0.43}, "without_it_on_the_same_k_points": {"sizes_of_spin_moments_μB": {"Rh": 0.35}, "net_spin_moment_μB_per_formula_unit": 0.44}, "list_of_orders": [{"order": "spins opposed in none of the Rh–Rh pairs at 3.20 Å and all at 10.36 Å", "energy_meV_per_magnetic_atom": -0.2}, {"order": "parallel spins", "energy_meV_per_magnetic_atom": 0}, {"order": "spins opposed in half of the Rh–Rh pairs at 3.20 Å and none at 10.36 Å (0.2 μB on Rh)", "energy_meV_per_magnetic_atom": 10.9}, {"order": "no moments", "energy_meV_per_magnetic_atom": 13.2}]}, "structure": {"origin_choice": 2, "cell": {"a": 4.523, "c": 10.365}, "sites": [["Sr", "2c", 0.25, 0.25, 0.249], ["Ni", "2c", 0.25, 0.25, 0.6194], ["Rh", "2a", 0.75, 0.25, 0], ["Sb", "2b", 0.75, 0.25, 0.5], ["Sb", "2c", 0.25, 0.25, 0.8657]], "relaxed_in": "r²SCAN", "starting_structure": "a calculated one from the Open Quantum Materials Database"}, "ground_state": {"method": "r²SCAN", "program": "dft", "energy_above_hull_meV_per_atom": 0}, "notes_on_the_results": {"notes": ["By their coarse meshes of k-points, the list's energies can be several meV off.", "The magnetic order is undecided, since the lowest states are too close to rank with confidence. One of them has opposed spins and no net moment, and the values are for another. DFT often gives a metal weak moments that the real one lacks, so this one's may not be real.", "This is the lowest state found from ten collinear starts. The list's distances and energies, per Rh, are from rougher runs with fewer k-points, on the structure relaxed from parallel spins. With the full k-points, and relaxed only where that promised a gain, the best other state lies 0.2 meV per Rh higher. The list leaves out further states, from +13.3 up."]}}